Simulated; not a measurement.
{"material": "amorphous Ta₀.₇Si₀.₃O₂.₃₅ on GaN", "family": "amorphous insulators on GaN and silicon carbide", "design": {"channel": "GaN", "host": "Ta", "guest": "Si", "share": 0.3, "nitrogen": 0}, "what": "one periodic stack of amorphous Ta₀.₇Si₀.₃O₂.₃₅ and GaN(0001), with two interfaces", "formula": "Ga120Ta22H18N120O84Si10", "method": "Quenched from the melt with the learned potential PET-MAD, and partly relaxed in r²SCAN with the channel's inner planes held. The barriers use this stack's line-up, HSE06 edges for the channel, and dielectric-dependent PBE0 edges for the vibrating glass. The channel is two mirrored halves, whose backs are capped with hydrogen and face each other across a gap.", "check_against_measurements": {"summary": "Barriers for holes were compared with 18 photoemission values from three groups, mostly of simple oxides on GaN. A change of insulator within one group's values was 0.63 eV off, against 1.03 eV for predicting no change, but among the metal oxides alone it was hardly better than predicting no change. Barriers for electrons failed the same check (1.6 eV off, no better than no change), and oxynitrides, the interface's own dipole and the other properties are unchecked.", "properties": {"barrier for holes": {"bar": "missed, with an error in a change of 0.63 eV, where 0.5 was allowed and predicting no change gives 1.03", "least_change_taken_as_resolved": "0.65 eV"}}, "failed": {"barrier for electrons": "an error in a change of 1.63 eV, against a bar of 0.50 and 1.60 for predicting no change"}}, "known_limit": "Against 12 measured cases on GaN and SiC, ten of this method's conduction edges were within about 0.8 eV, as often high as low. MgO's was about 3 eV too low, and that of an oxide of Al and Ti 1.5 eV too high. So a change in the barrier for electrons between insulators was no better than predicting none.", "caveats": ["By our own rule, a cell is partly crystallised if its cations' strongest Bragg peak is over half a perfect crystal's. Glassy ones have 0.15 to 0.4 of it, and some lie between.", "The hybrid's gaps of these glasses can miss those of real films by about 2 eV either way. Silica's is 9.9 eV against a measured 8.9 (Afanas'ev and Stesmans, 2000), and MgO's barriers on GaN are 2.3 eV for holes and 0.1 for electrons, against a measured 1.2 and 2.8 (Supardan and colleagues, 2019)."], "against_photoemission": "This very pair wasn't compared. In the check's Ta₂O₅ on GaN, the insulator's conduction edge over the channel's valence edge is 0.78 eV above one group's measured value, and the barrier for holes is 0.44 eV above one group's measured value. This design may miss by another amount.", "quench_ps": 13.8, "partly_crystallised": false, "strongest_bragg_peak_of_the_cations": 0.306, "barriers_ev": {"electrons": 0.965, "holes": 2.066}, "r2scan_gap_at_one_k_point_ev": 2.403, "largest_force_left_ev_angstrom": 0.07, "structure_from_learned_potential": {"lattice_angstrom": [[9.567, 5.524, 0.0], [-9.567, 5.524, 0.0], [0.0, 0.0, 46.492]], "sites_fractional": [["Ga", 0.0099, 0.5087, 0.6084], ["Ga", 0.1692, 0.8349, 0.6073], ["Ga", 0.9999, 0.9969, 0.6046], ["Ga", 0.1594, 0.3222, 0.6032], ["Ga", 0.338, 0.6718, 0.6019], ["Ga", 0.3376, 0.1658, 0.6023], ["Ga", 0.5098, 0.5022, 0.607], ["Ga", 0.6711, 0.8409, 0.6037], ["Ga", 0.5042, 0.0054, 0.6046], ["Ga", 0.6722, 0.3386, 0.5997], ["Ga", 0.8451, 0.6745, 0.5999], ["Ga", 0.8346, 0.1712, 0.5992], ["N", 0.1708, 0.6707, 0.5902], ["N", 0.3382, 0.0001, 0.5899], ["N", 0.1681, 0.1607, 0.5889], ["N", 0.337, 0.4975, 0.5922], ["N", 0.5047, 0.8387, 0.5899], ["N", 0.504, 0.3385, 0.5895], ["N", 0.672, 0.6712, 0.5908], ["N", 0.8382, 0.0043, 0.5891], ["N", 0.6665, 0.1686, 0.5877], ["N", 0.8424, 0.5054, 0.5896], ["N", 0.0101, 0.8374, 0.5889], ["N", 0.0038, 0.3395, 0.5891], ["Ga", 0.1659, 0.6673, 0.5485], ["Ga", 0.3336, 0.9991, 0.5482], ["Ga", 0.1664, 0.1654, 0.5475], ["Ga", 0.334, 0.4993, 0.5487], ["Ga", 0.5007, 0.8348, 0.5478], ["Ga", 0.4999, 0.3344, 0.5476], ["Ga", 0.6665, 0.6668, 0.548], ["Ga", 0.8345, 0.0001, 0.5475], ["Ga", 0.6654, 0.1657, 0.5466], ["Ga", 0.8361, 0.5009, 0.5474], ["Ga", 0.0031, 0.835, 0.5474], ["Ga", 0.0014, 0.3357, 0.5476], ["N", 0.0, 0.5, 0.5339], ["N", 0.1667, 0.8333, 0.5339], ["N", 0.0, 0.0, 0.5339], ["N", 0.1667, 0.3333, 0.5339], ["N", 0.3333, 0.6667, 0.5339], ["N", 0.3333, 0.1667, 0.5339], ["N", 0.5, 0.5, 0.5339], ["N", 0.6667, 0.8333, 0.5339], ["N", 0.5, 0.0, 0.5339], ["N", 0.6667, 0.3333, 0.5339], ["N", 0.8333, 0.6667, 0.5339], ["N", 0.8333, 0.1667, 0.5339], ["Ga", 0.0, 0.5, 0.4918], ["Ga", 0.1667, 0.8333, 0.4918], ["Ga", 0.0, 0.0, 0.4918], ["Ga", 0.1667, 0.3333, 0.4918], ["Ga", 0.3333, 0.6667, 0.4918], ["Ga", 0.3333, 0.1667, 0.4918], ["Ga", 0.5, 0.5, 0.4918], ["Ga", 0.6667, 0.8333, 0.4918], ["Ga", 0.5, 0.0, 0.4918], ["Ga", 0.6667, 0.3333, 0.4918], ["Ga", 0.8333, 0.6667, 0.4918], ["Ga", 0.8333, 0.1667, 0.4918], ["N", 0.1667, 0.6667, 0.478], ["N", 0.3333, 1.0, 0.478], ["N", 0.1667, 0.1667, 0.478], ["N", 0.3333, 0.5, 0.478], ["N", 0.5, 0.8333, 0.478], ["N", 0.5, 0.3333, 0.478], ["N", 0.6667, 0.6667, 0.478], ["N", 0.8333, 1.0, 0.478], ["N", 0.6667, 0.1667, 0.478], ["N", 0.8333, 0.5, 0.478], ["N", 0.0, 0.8333, 0.478], ["N", 1.0, 0.3333, 0.478], ["Ga", 0.1667, 0.6667, 0.4359], ["Ga", 0.3333, 1.0, 0.4359], ["Ga", 0.1667, 0.1667, 0.4359], ["Ga", 0.3333, 0.5, 0.4359], ["Ga", 0.5, 0.8333, 0.4359], ["Ga", 0.5, 0.3333, 0.4359], ["Ga", 0.6667, 0.6667, 0.4359], ["Ga", 0.8333, 1.0, 0.4359], ["Ga", 0.6667, 0.1667, 0.4359], ["Ga", 0.8333, 0.5, 0.4359], ["Ga", 0.0, 0.8333, 0.4359], ["Ga", 1.0, 0.3333, 0.4359], ["N", 0.0, 0.5, 0.4221], ["N", 0.1667, 0.8333, 0.4221], ["N", 0.0, 0.0, 0.4221], ["N", 0.1667, 0.3333, 0.4221], ["N", 0.3333, 0.6667, 0.4221], ["N", 0.3333, 0.1667, 0.4221], ["N", 0.5, 0.5, 0.4221], ["N", 0.6667, 0.8333, 0.4221], ["N", 0.5, 0.0, 0.4221], ["N", 0.6667, 0.3333, 0.4221], ["N", 0.8333, 0.6667, 0.4221], ["N", 0.8333, 0.1667, 0.4221], ["Ga", 0.0, 0.5, 0.38], ["Ga", 0.1667, 0.8333, 0.38], ["Ga", 0.0, 0.0, 0.38], ["Ga", 0.1667, 0.3333, 0.38], ["Ga", 0.3333, 0.6667, 0.38], ["Ga", 0.3333, 0.1667, 0.38], ["Ga", 0.5, 0.5, 0.38], ["Ga", 0.6667, 0.8333, 0.38], ["Ga", 0.5, 0.0, 0.38], ["Ga", 0.6667, 0.3333, 0.38], ["Ga", 0.8333, 0.6667, 0.38], ["Ga", 0.8333, 0.1667, 0.38], ["N", 0.1667, 0.6667, 0.3663], ["N", 0.3333, 1.0, 0.3663], ["N", 0.1667, 0.1667, 0.3663], ["N", 0.3333, 0.5, 0.3663], ["N", 0.5, 0.8333, 0.3663], ["N", 0.5, 0.3333, 0.3663], ["N", 0.6667, 0.6667, 0.3663], ["N", 0.8333, 1.0, 0.3663], ["N", 0.6667, 0.1667, 0.3663], ["N", 0.8333, 0.5, 0.3663], ["N", 0.0, 0.8333, 0.3663], ["N", 1.0, 0.3333, 0.3663], ["H", 0.3333, 1.0, 0.3443], ["H", 0.1667, 0.1667, 0.3443], ["H", 0.3333, 0.5, 0.3443], ["H", 0.5, 0.8333, 0.3443], ["H", 0.6667, 0.6667, 0.3443], ["H", 0.6667, 0.1667, 0.3443], ["H", 0.8333, 0.5, 0.3443], ["H", 0.0, 0.8333, 0.3443], ["H", 1.0, 0.3333, 0.3443], ["Ga", 0.9986, 0.5005, 0.9976], ["Ga", 0.1596, 0.8313, 0.0013], ["Ga", 0.9863, 0.99, 0.0026], ["Ga", 0.159, 0.3251, 0.9972], ["Ga", 0.3398, 0.6661, 0.0], ["Ga", 0.3311, 0.1616, 0.0009], ["Ga", 0.4951, 0.4958, 0.0012], ["Ga", 0.6881, 0.8392, 0.0012], ["Ga", 0.4925, 0.9929, 0.9995], ["Ga", 0.6622, 0.3332, 0.9992], ["Ga", 0.8291, 0.6651, 0.9992], ["Ga", 0.8284, 0.1665, 0.0011], ["N", 0.1685, 0.6651, 0.0121], ["N", 0.3291, 0.9945, 0.0145], ["N", 0.1607, 0.1597, 0.0124], ["N", 0.3253, 0.492, 0.0129], ["N", 0.5106, 0.8353, 0.0132], ["N", 0.4958, 0.3293, 0.0147], ["N", 0.6632, 0.6632, 0.0142], ["N", 0.8335, 0.01, 0.0173], ["N", 0.6586, 0.1644, 0.0127], ["N", 0.8325, 0.4989, 0.0129], ["N", 0.9931, 0.827, 0.0164], ["N", 0.9977, 0.3343, 0.0124], ["Ga", 0.1665, 0.6661, 0.0549], ["Ga", 0.3329, 0.9992, 0.056], ["Ga", 0.166, 0.1662, 0.0552], ["Ga", 0.3318, 0.4985, 0.0552], ["Ga", 0.5022, 0.8342, 0.0554], ["Ga", 0.5, 0.3328, 0.056], ["Ga", 0.6669, 0.6665, 0.056], ["Ga", 0.833, 0.0011, 0.0576], ["Ga", 0.6652, 0.1663, 0.0552], ["Ga", 0.8338, 0.5003, 0.055], ["Ga", 0.9989, 0.832, 0.0569], ["Ga", 0.0002, 0.3339, 0.0549], ["N", 0.0, 0.5, 0.0696], ["N", 0.1667, 0.8333, 0.0696], ["N", 0.0, 0.0, 0.0696], ["N", 0.1667, 0.3333, 0.0696], ["N", 0.3333, 0.6667, 0.0696], ["N", 0.3333, 0.1667, 0.0696], ["N", 0.5, 0.5, 0.0696], ["N", 0.6667, 0.8333, 0.0696], ["N", 0.5, 0.0, 0.0696], ["N", 0.6667, 0.3333, 0.0696], ["N", 0.8333, 0.6667, 0.0696], ["N", 0.8333, 0.1667, 0.0696], ["Ga", 0.0, 0.5, 0.1117], ["Ga", 0.1667, 0.8333, 0.1117], ["Ga", 0.0, 0.0, 0.1117], ["Ga", 0.1667, 0.3333, 0.1117], ["Ga", 0.3333, 0.6667, 0.1117], ["Ga", 0.3333, 0.1667, 0.1117], ["Ga", 0.5, 0.5, 0.1117], ["Ga", 0.6667, 0.8333, 0.1117], ["Ga", 0.5, 0.0, 0.1117], ["Ga", 0.6667, 0.3333, 0.1117], ["Ga", 0.8333, 0.6667, 0.1117], ["Ga", 0.8333, 0.1667, 0.1117], ["N", 0.1667, 0.6667, 0.1255], ["N", 0.3333, 1.0, 0.1255], ["N", 0.1667, 0.1667, 0.1255], ["N", 0.3333, 0.5, 0.1255], ["N", 0.5, 0.8333, 0.1255], ["N", 0.5, 0.3333, 0.1255], ["N", 0.6667, 0.6667, 0.1255], ["N", 0.8333, 1.0, 0.1255], ["N", 0.6667, 0.1667, 0.1255], ["N", 0.8333, 0.5, 0.1255], ["N", 0.0, 0.8333, 0.1255], ["N", 1.0, 0.3333, 0.1255], ["Ga", 0.1667, 0.6667, 0.1676], ["Ga", 0.3333, 1.0, 0.1676], ["Ga", 0.1667, 0.1667, 0.1676], ["Ga", 0.3333, 0.5, 0.1676], ["Ga", 0.5, 0.8333, 0.1676], ["Ga", 0.5, 0.3333, 0.1676], ["Ga", 0.6667, 0.6667, 0.1676], ["Ga", 0.8333, 1.0, 0.1676], ["Ga", 0.6667, 0.1667, 0.1676], ["Ga", 0.8333, 0.5, 0.1676], ["Ga", 0.0, 0.8333, 0.1676], ["Ga", 1.0, 0.3333, 0.1676], ["N", 0.0, 0.5, 0.1814], ["N", 0.1667, 0.8333, 0.1814], ["N", 0.0, 0.0, 0.1814], ["N", 0.1667, 0.3333, 0.1814], ["N", 0.3333, 0.6667, 0.1814], ["N", 0.3333, 0.1667, 0.1814], ["N", 0.5, 0.5, 0.1814], ["N", 0.6667, 0.8333, 0.1814], ["N", 0.5, 0.0, 0.1814], ["N", 0.6667, 0.3333, 0.1814], ["N", 0.8333, 0.6667, 0.1814], ["N", 0.8333, 0.1667, 0.1814], ["Ga", 0.0, 0.5, 0.2235], ["Ga", 0.1667, 0.8333, 0.2235], ["Ga", 0.0, 0.0, 0.2235], ["Ga", 0.1667, 0.3333, 0.2235], ["Ga", 0.3333, 0.6667, 0.2235], ["Ga", 0.3333, 0.1667, 0.2235], ["Ga", 0.5, 0.5, 0.2235], ["Ga", 0.6667, 0.8333, 0.2235], ["Ga", 0.5, 0.0, 0.2235], ["Ga", 0.6667, 0.3333, 0.2235], ["Ga", 0.8333, 0.6667, 0.2235], ["Ga", 0.8333, 0.1667, 0.2235], ["N", 0.1667, 0.6667, 0.2372], ["N", 0.3333, 1.0, 0.2372], ["N", 0.1667, 0.1667, 0.2372], ["N", 0.3333, 0.5, 0.2372], ["N", 0.5, 0.8333, 0.2372], ["N", 0.5, 0.3333, 0.2372], ["N", 0.6667, 0.6667, 0.2372], ["N", 0.8333, 1.0, 0.2372], ["N", 0.6667, 0.1667, 0.2372], ["N", 0.8333, 0.5, 0.2372], ["N", 0.0, 0.8333, 0.2372], ["N", 1.0, 0.3333, 0.2372], ["H", 0.3333, 1.0, 0.2592], ["H", 0.1667, 0.1667, 0.2592], ["H", 0.3333, 0.5, 0.2592], ["H", 0.5, 0.8333, 0.2592], ["H", 0.6667, 0.6667, 0.2592], ["H", 0.6667, 0.1667, 0.2592], ["H", 0.8333, 0.5, 0.2592], ["H", 0.0, 0.8333, 0.2592], ["H", 1.0, 0.3333, 0.2592], ["O", 0.476, 0.663, 0.8107], ["Ta", 0.747, 0.1, 0.9241], ["O", 0.4276, 0.0984, 0.8396], ["O", 0.7154, 0.765, 0.8605], ["Ta", 0.6415, 0.4822, 0.9369], ["O", 0.5903, 0.1177, 0.9196], ["O", 0.52, 0.491, 0.963], ["Ta", 0.9147, 0.1805, 0.8685], ["O", 0.4816, 0.2289, 0.7421], ["O", 0.8797, 0.038, 0.6783], ["O", 0.2437, 0.5947, 0.84], ["O", 0.8158, 0.1827, 0.6386], ["Si", 0.4907, 0.0334, 0.8156], ["O", 0.0778, 0.0431, 0.943], ["Ta", 0.1432, 0.8855, 0.8769], ["O", 0.0984, 0.5559, 0.8951], ["O", 0.3896, 0.2682, 0.8061], ["Ta", 0.2947, 0.6639, 0.8797], ["O", 0.6281, 0.3523, 0.8378], ["O", 0.0131, 0.647, 0.6375], ["O", 0.9811, 0.6831, 0.7587], ["O", 0.3559, 0.1547, 0.9622], ["Ta", 0.181, 0.8374, 0.775], ["Ta", 0.9631, 0.842, 0.943], ["O", 0.2258, 0.2313, 0.749], ["O", 0.0452, 0.4629, 0.7441], ["O", 0.9648, 0.1579, 0.9118], ["Si", 0.4552, 0.2602, 0.8379], ["O", 0.704, 0.3536, 0.639], ["O", 0.2072, 0.9904, 0.7522], ["O", 0.5332, 0.0537, 0.644], ["Ta", 0.9426, 0.4775, 0.9188], ["O", 0.6701, 0.8614, 0.6428], ["O", 0.6642, 0.3476, 0.9597], ["O", 0.137, 0.0277, 0.854], ["O", 0.0631, 0.8007, 0.6863], ["Ta", 0.2352, 0.5435, 0.6654], ["O", 0.3626, 0.9341, 0.7939], ["O", 0.3337, 0.4539, 0.651], ["O", 0.759, 0.7637, 0.6837], ["O", 0.3428, 0.6148, 0.7006], ["Si", 0.4403, 0.8218, 0.9429], ["O", 0.5117, 0.3195, 0.9137], ["O", 0.8383, 0.8623, 0.914], ["O", 0.1067, 0.5933, 0.6895], ["O", 0.1512, 0.6423, 0.7892], ["O", 0.1135, 0.2894, 0.8636], ["Ta", 0.9709, 0.9143, 0.8291], ["Si", 0.2664, 0.3408, 0.8792], ["O", 0.0595, 0.4301, 0.644], ["Ta", 0.2597, 0.2659, 0.666], ["O", 0.8006, 0.1315, 0.962], ["Ta", 0.2766, 0.5801, 0.8017], ["Ta", 0.2227, 0.2383, 0.7883], ["O", 0.825, 0.2619, 0.8452], ["O", 0.0999, 0.8306, 0.9647], ["O", 0.1297, 0.2965, 0.9582], ["O", 0.2415, 0.8018, 0.8639], ["Ta", 0.3046, 0.1346, 0.7234], ["O", 0.8142, 0.6473, 0.9581], ["Ta", 0.6191, 0.8082, 0.8315], ["Si", 0.0127, 0.6488, 0.6724], ["O", 0.2525, 0.782, 0.7394], ["Ta", 0.6885, 0.5746, 0.6799], ["O", 0.2332, 0.2554, 0.9091], ["Si", 0.6167, 0.3468, 0.7245], ["Si", 0.1884, 0.9492, 0.6749], ["O", 0.907, 0.0453, 0.8453], ["Ta", 0.6631, 0.7849, 0.8984], ["O", 0.0711, 0.0844, 0.8006], ["O", 0.8506, 0.4268, 0.8022], ["O", 0.3658, 0.3016, 0.6998], ["O", 0.0703, 0.8569, 0.8024], ["O", 0.323, 0.0083, 0.6976], ["O", 0.1905, 0.3844, 0.7994], ["O", 0.8468, 0.557, 0.6813], ["O", 0.7584, 0.399, 0.7436], ["O", 0.6151, 0.4909, 0.716], ["O", 0.5995, 0.6096, 0.9121], ["Ta", 0.9231, 0.5011, 0.7651], ["O", 0.8503, 0.2908, 0.9057], ["O", 0.3566, 0.2197, 0.6407], ["O", 0.4402, 0.9519, 0.9601], ["O", 0.5636, 0.9447, 0.8265], ["O", 0.7806, 0.847, 0.8101], ["O", 0.7418, 0.0219, 0.8858], ["O", 0.6052, 0.2726, 0.6939], ["O", 0.9906, 0.4958, 0.9573], ["O", 0.8298, 0.2561, 0.6898], ["O", 0.1518, 0.0724, 0.6855], ["Ta", 0.9589, 0.2297, 0.6687], ["O", 0.321, 0.6931, 0.6413], ["O", 0.3779, 0.3139, 0.8601], ["O", 0.0358, 0.7935, 0.9094], ["O", 0.1327, 0.3357, 0.6886], ["O", 0.3346, 0.5956, 0.7601], ["O", 0.2143, 0.9363, 0.6418], ["O", 0.3917, 0.6866, 0.9624], ["O", 0.3205, 0.5041, 0.8859], ["O", 0.4987, 0.7665, 0.8701], ["O", 0.5995, 0.5304, 0.6448], ["Si", 0.7351, 0.3042, 0.8233], ["O", 0.2946, 0.026, 0.9026], ["Ta", 0.6729, 0.2099, 0.6623], ["Ta", 0.2296, 0.6116, 0.7309], ["Ta", 0.4325, 0.1397, 0.9283], ["O", 0.9209, 0.889, 0.6383], ["O", 0.6283, 0.1729, 0.8026], ["O", 0.6048, 0.8822, 0.9307], ["O", 0.9663, 0.7787, 0.8535], ["Si", 0.1031, 0.1928, 0.9318], ["O", 0.3458, 0.7744, 0.9143], ["Si", 0.8086, 0.8935, 0.66], ["O", 0.8066, 0.5208, 0.9106], ["O", 0.0894, 0.2069, 0.6389], ["O", 0.8515, 0.8831, 0.9734]]}, "structure_after_r2scan": {"lattice_angstrom": [[9.567, 5.524, 0.0], [-9.567, 5.524, 0.0], [0.0, 0.0, 46.492]], "sites_fractional": [["Ga", 0.0076, 0.5077, 0.6078], ["Ga", 0.1693, 0.8381, 0.6069], ["Ga", 0.9972, 0.9962, 0.6045], ["Ga", 0.1578, 0.3222, 0.6029], ["Ga", 0.3364, 0.6716, 0.6019], ["Ga", 0.3362, 0.167, 0.6025], ["Ga", 0.5102, 0.5039, 0.6063], ["Ga", 0.6705, 0.8396, 0.6037], ["Ga", 0.503, 0.0038, 0.6044], ["Ga", 0.6695, 0.3369, 0.5998], ["Ga", 0.8476, 0.6719, 0.6018], ["Ga", 0.8328, 0.171, 0.5993], ["N", 0.169, 0.6713, 0.5904], ["N", 0.3378, 0.0016, 0.59], ["N", 0.1665, 0.1606, 0.589], ["N", 0.3359, 0.4978, 0.5922], ["N", 0.5038, 0.8376, 0.5899], ["N", 0.5024, 0.3385, 0.5895], ["N", 0.6745, 0.6715, 0.591], ["N", 0.8366, 0.0044, 0.5891], ["N", 0.6645, 0.1677, 0.5877], ["N", 0.8398, 0.5021, 0.5895], ["N", 0.008, 0.8371, 0.5891], ["N", 0.0023, 0.3386, 0.5889], ["Ga", 0.1656, 0.6674, 0.5485], ["Ga", 0.3336, 0.9995, 0.5482], ["Ga", 0.1662, 0.1652, 0.5475], ["Ga", 0.334, 0.4994, 0.5487], ["Ga", 0.5007, 0.8348, 0.5478], ["Ga", 0.4996, 0.3343, 0.5475], ["Ga", 0.6675, 0.6671, 0.5482], ["Ga", 0.8343, 0.0002, 0.5474], ["Ga", 0.6653, 0.1658, 0.5466], ["Ga", 0.8355, 0.5006, 0.5475], ["Ga", 0.0023, 0.8345, 0.5476], ["Ga", 0.001, 0.3354, 0.5474], ["N", 0.0, 0.5, 0.5339], ["N", 0.1667, 0.8333, 0.5339], ["N", 0.0, 0.0, 0.5339], ["N", 0.1667, 0.3333, 0.5339], ["N", 0.3333, 0.6667, 0.5339], ["N", 0.3333, 0.1667, 0.5339], ["N", 0.5, 0.5, 0.5339], ["N", 0.6667, 0.8333, 0.5339], ["N", 0.5, 0.0, 0.5339], ["N", 0.6667, 0.3333, 0.5339], ["N", 0.8333, 0.6667, 0.5339], ["N", 0.8333, 0.1667, 0.5339], ["Ga", 0.0, 0.5, 0.4918], ["Ga", 0.1667, 0.8333, 0.4918], ["Ga", 0.0, 0.0, 0.4918], ["Ga", 0.1667, 0.3333, 0.4918], ["Ga", 0.3333, 0.6667, 0.4918], ["Ga", 0.3333, 0.1667, 0.4918], ["Ga", 0.5, 0.5, 0.4918], ["Ga", 0.6667, 0.8333, 0.4918], ["Ga", 0.5, 0.0, 0.4918], ["Ga", 0.6667, 0.3333, 0.4918], ["Ga", 0.8333, 0.6667, 0.4918], ["Ga", 0.8333, 0.1667, 0.4918], ["N", 0.1667, 0.6667, 0.478], ["N", 0.3333, 1.0, 0.478], ["N", 0.1667, 0.1667, 0.478], ["N", 0.3333, 0.5, 0.478], ["N", 0.5, 0.8333, 0.478], ["N", 0.5, 0.3333, 0.478], ["N", 0.6667, 0.6667, 0.478], ["N", 0.8333, 1.0, 0.478], ["N", 0.6667, 0.1667, 0.478], ["N", 0.8333, 0.5, 0.478], ["N", 0.0, 0.8333, 0.478], ["N", 1.0, 0.3333, 0.478], ["Ga", 0.1667, 0.6667, 0.4359], ["Ga", 0.3333, 1.0, 0.4359], ["Ga", 0.1667, 0.1667, 0.4359], ["Ga", 0.3333, 0.5, 0.4359], ["Ga", 0.5, 0.8333, 0.4359], ["Ga", 0.5, 0.3333, 0.4359], ["Ga", 0.6667, 0.6667, 0.4359], ["Ga", 0.8333, 1.0, 0.4359], ["Ga", 0.6667, 0.1667, 0.4359], ["Ga", 0.8333, 0.5, 0.4359], ["Ga", 0.0, 0.8333, 0.4359], ["Ga", 1.0, 0.3333, 0.4359], ["N", 0.0, 0.5, 0.4221], ["N", 0.1667, 0.8333, 0.4221], ["N", 0.0, 0.0, 0.4221], ["N", 0.1667, 0.3333, 0.4221], ["N", 0.3333, 0.6667, 0.4221], ["N", 0.3333, 0.1667, 0.4221], ["N", 0.5, 0.5, 0.4221], ["N", 0.6667, 0.8333, 0.4221], ["N", 0.5, 0.0, 0.4221], ["N", 0.6667, 0.3333, 0.4221], ["N", 0.8333, 0.6667, 0.4221], ["N", 0.8333, 0.1667, 0.4221], ["Ga", 0.0, 0.5, 0.38], ["Ga", 0.1667, 0.8333, 0.38], ["Ga", 0.0, 0.0, 0.38], ["Ga", 0.1667, 0.3333, 0.38], ["Ga", 0.3333, 0.6667, 0.38], ["Ga", 0.3333, 0.1667, 0.38], ["Ga", 0.5, 0.5, 0.38], ["Ga", 0.6667, 0.8333, 0.38], ["Ga", 0.5, 0.0, 0.38], ["Ga", 0.6667, 0.3333, 0.38], ["Ga", 0.8333, 0.6667, 0.38], ["Ga", 0.8333, 0.1667, 0.38], ["N", 0.1667, 0.6667, 0.3663], ["N", 0.3333, 1.0, 0.3663], ["N", 0.1667, 0.1667, 0.3663], ["N", 0.3333, 0.5, 0.3663], ["N", 0.5, 0.8333, 0.3663], ["N", 0.5, 0.3333, 0.3663], ["N", 0.6667, 0.6667, 0.3663], ["N", 0.8333, 1.0, 0.3663], ["N", 0.6667, 0.1667, 0.3663], ["N", 0.8333, 0.5, 0.3663], ["N", 0.0, 0.8333, 0.3663], ["N", 1.0, 0.3333, 0.3663], ["H", 0.3333, 1.0, 0.3443], ["H", 0.1667, 0.1667, 0.3443], ["H", 0.3333, 0.5, 0.3443], ["H", 0.5, 0.8333, 0.3443], ["H", 0.6667, 0.6667, 0.3443], ["H", 0.6667, 0.1667, 0.3443], ["H", 0.8333, 0.5, 0.3443], ["H", 0.0, 0.8333, 0.3443], ["H", 1.0, 0.3333, 0.3443], ["Ga", 0.9979, 0.4998, 0.9982], ["Ga", 0.1589, 0.8314, 0.001], ["Ga", 0.9855, 0.9913, 0.0024], ["Ga", 0.1575, 0.3249, 0.9975], ["Ga", 0.3387, 0.6658, 0.9999], ["Ga", 0.331, 0.1618, 0.0002], ["Ga", 0.4948, 0.4968, 0.001], ["Ga", 0.6865, 0.8392, 0.0012], ["Ga", 0.4919, 0.9922, 0.9996], ["Ga", 0.6619, 0.3337, 0.9989], ["Ga", 0.8283, 0.6645, 0.9996], ["Ga", 0.8271, 0.1667, 0.0018], ["N", 0.1679, 0.6655, 0.0121], ["N", 0.3285, 0.9947, 0.0142], ["N", 0.1609, 0.16, 0.0123], ["N", 0.3248, 0.4919, 0.0128], ["N", 0.5095, 0.8342, 0.0132], ["N", 0.4956, 0.3302, 0.0142], ["N", 0.6631, 0.6636, 0.0142], ["N", 0.8325, 0.0096, 0.0174], ["N", 0.6571, 0.1648, 0.0128], ["N", 0.8319, 0.4989, 0.013], ["N", 0.9925, 0.8279, 0.0161], ["N", 0.9967, 0.334, 0.0128], ["Ga", 0.1665, 0.6662, 0.055], ["Ga", 0.3327, 0.9993, 0.0559], ["Ga", 0.1661, 0.1662, 0.0551], ["Ga", 0.3317, 0.4984, 0.0552], ["Ga", 0.5021, 0.8341, 0.0554], ["Ga", 0.4999, 0.3329, 0.0558], ["Ga", 0.6667, 0.6665, 0.056], ["Ga", 0.8331, 0.0011, 0.0578], ["Ga", 0.6648, 0.1665, 0.0553], ["Ga", 0.8334, 0.5002, 0.0552], ["Ga", 0.9988, 0.8322, 0.0568], ["Ga", 0.0001, 0.3339, 0.0552], ["N", 0.0, 0.5, 0.0696], ["N", 0.1667, 0.8333, 0.0696], ["N", 0.0, 0.0, 0.0696], ["N", 0.1667, 0.3333, 0.0696], ["N", 0.3333, 0.6667, 0.0696], ["N", 0.3333, 0.1667, 0.0696], ["N", 0.5, 0.5, 0.0696], ["N", 0.6667, 0.8333, 0.0696], ["N", 0.5, 0.0, 0.0696], ["N", 0.6667, 0.3333, 0.0696], ["N", 0.8333, 0.6667, 0.0696], ["N", 0.8333, 0.1667, 0.0696], ["Ga", 0.0, 0.5, 0.1117], ["Ga", 0.1667, 0.8333, 0.1117], ["Ga", 0.0, 0.0, 0.1117], ["Ga", 0.1667, 0.3333, 0.1117], ["Ga", 0.3333, 0.6667, 0.1117], ["Ga", 0.3333, 0.1667, 0.1117], ["Ga", 0.5, 0.5, 0.1117], ["Ga", 0.6667, 0.8333, 0.1117], ["Ga", 0.5, 0.0, 0.1117], ["Ga", 0.6667, 0.3333, 0.1117], ["Ga", 0.8333, 0.6667, 0.1117], ["Ga", 0.8333, 0.1667, 0.1117], ["N", 0.1667, 0.6667, 0.1255], ["N", 0.3333, 1.0, 0.1255], ["N", 0.1667, 0.1667, 0.1255], ["N", 0.3333, 0.5, 0.1255], ["N", 0.5, 0.8333, 0.1255], ["N", 0.5, 0.3333, 0.1255], ["N", 0.6667, 0.6667, 0.1255], ["N", 0.8333, 1.0, 0.1255], ["N", 0.6667, 0.1667, 0.1255], ["N", 0.8333, 0.5, 0.1255], ["N", 0.0, 0.8333, 0.1255], ["N", 1.0, 0.3333, 0.1255], ["Ga", 0.1667, 0.6667, 0.1676], ["Ga", 0.3333, 1.0, 0.1676], ["Ga", 0.1667, 0.1667, 0.1676], ["Ga", 0.3333, 0.5, 0.1676], ["Ga", 0.5, 0.8333, 0.1676], ["Ga", 0.5, 0.3333, 0.1676], ["Ga", 0.6667, 0.6667, 0.1676], ["Ga", 0.8333, 1.0, 0.1676], ["Ga", 0.6667, 0.1667, 0.1676], ["Ga", 0.8333, 0.5, 0.1676], ["Ga", 0.0, 0.8333, 0.1676], ["Ga", 1.0, 0.3333, 0.1676], ["N", 0.0, 0.5, 0.1814], ["N", 0.1667, 0.8333, 0.1814], ["N", 0.0, 0.0, 0.1814], ["N", 0.1667, 0.3333, 0.1814], ["N", 0.3333, 0.6667, 0.1814], ["N", 0.3333, 0.1667, 0.1814], ["N", 0.5, 0.5, 0.1814], ["N", 0.6667, 0.8333, 0.1814], ["N", 0.5, 0.0, 0.1814], ["N", 0.6667, 0.3333, 0.1814], ["N", 0.8333, 0.6667, 0.1814], ["N", 0.8333, 0.1667, 0.1814], ["Ga", 0.0, 0.5, 0.2235], ["Ga", 0.1667, 0.8333, 0.2235], ["Ga", 0.0, 0.0, 0.2235], ["Ga", 0.1667, 0.3333, 0.2235], ["Ga", 0.3333, 0.6667, 0.2235], ["Ga", 0.3333, 0.1667, 0.2235], ["Ga", 0.5, 0.5, 0.2235], ["Ga", 0.6667, 0.8333, 0.2235], ["Ga", 0.5, 0.0, 0.2235], ["Ga", 0.6667, 0.3333, 0.2235], ["Ga", 0.8333, 0.6667, 0.2235], ["Ga", 0.8333, 0.1667, 0.2235], ["N", 0.1667, 0.6667, 0.2372], ["N", 0.3333, 1.0, 0.2372], ["N", 0.1667, 0.1667, 0.2372], ["N", 0.3333, 0.5, 0.2372], ["N", 0.5, 0.8333, 0.2372], ["N", 0.5, 0.3333, 0.2372], ["N", 0.6667, 0.6667, 0.2372], ["N", 0.8333, 1.0, 0.2372], ["N", 0.6667, 0.1667, 0.2372], ["N", 0.8333, 0.5, 0.2372], ["N", 0.0, 0.8333, 0.2372], ["N", 1.0, 0.3333, 0.2372], ["H", 0.3333, 1.0, 0.2592], ["H", 0.1667, 0.1667, 0.2592], ["H", 0.3333, 0.5, 0.2592], ["H", 0.5, 0.8333, 0.2592], ["H", 0.6667, 0.6667, 0.2592], ["H", 0.6667, 0.1667, 0.2592], ["H", 0.8333, 0.5, 0.2592], ["H", 0.0, 0.8333, 0.2592], ["H", 1.0, 0.3333, 0.2592], ["O", 0.4527, 0.653, 0.8097], ["Ta", 0.7393, 0.0958, 0.9252], ["O", 0.3962, 0.0856, 0.84], ["O", 0.7327, 0.7911, 0.858], ["Ta", 0.6392, 0.4856, 0.9366], ["O", 0.5833, 0.1165, 0.9198], ["O", 0.5178, 0.4952, 0.9623], ["Ta", 0.8941, 0.1795, 0.8679], ["O", 0.459, 0.2246, 0.7424], ["O", 0.8732, 0.0436, 0.6785], ["O", 0.2306, 0.5892, 0.8405], ["O", 0.8108, 0.187, 0.6385], ["Si", 0.459, 0.0197, 0.816], ["O", 0.0748, 0.0427, 0.9439], ["Ta", 0.1331, 0.8844, 0.8756], ["O", 0.0949, 0.5569, 0.8964], ["O", 0.3542, 0.2502, 0.806], ["Ta", 0.2848, 0.6614, 0.8799], ["O", 0.5972, 0.3403, 0.8372], ["O", 0.9946, 0.6443, 0.6368], ["O", 0.9527, 0.6732, 0.7591], ["O", 0.3556, 0.1541, 0.9613], ["Ta", 0.1468, 0.825, 0.7761], ["Ta", 0.9608, 0.8417, 0.9433], ["O", 0.1919, 0.2153, 0.7482], ["O", 0.0216, 0.4563, 0.7431], ["O", 0.9496, 0.1504, 0.9134], ["Si", 0.4246, 0.2478, 0.8373], ["O", 0.6856, 0.348, 0.6396], ["O", 0.1871, 0.9846, 0.7543], ["O", 0.5272, 0.0484, 0.6438], ["Ta", 0.9368, 0.4723, 0.9197], ["O", 0.6689, 0.8636, 0.6426], ["O", 0.664, 0.3529, 0.9593], ["O", 0.1061, 0.0205, 0.8546], ["O", 0.0458, 0.7982, 0.6856], ["Ta", 0.2317, 0.5488, 0.6655], ["O", 0.3285, 0.917, 0.7954], ["O", 0.3301, 0.457, 0.6524], ["O", 0.7561, 0.7689, 0.6845], ["O", 0.33, 0.6206, 0.7013], ["Si", 0.4392, 0.8184, 0.943], ["O", 0.5087, 0.3249, 0.9127], ["O", 0.8389, 0.8619, 0.9132], ["O", 0.0943, 0.5937, 0.6883], ["O", 0.1178, 0.6248, 0.7903], ["O", 0.0933, 0.2897, 0.8649], ["Ta", 0.9349, 0.8988, 0.8314], ["Si", 0.2467, 0.3365, 0.8796], ["O", 0.0572, 0.4354, 0.6435], ["Ta", 0.252, 0.2665, 0.666], ["O", 0.7913, 0.1312, 0.9629], ["Ta", 0.2495, 0.5672, 0.8017], ["Ta", 0.1874, 0.2194, 0.7879], ["O", 0.7949, 0.2531, 0.8455], ["O", 0.0969, 0.8254, 0.9642], ["O", 0.1193, 0.2934, 0.9589], ["O", 0.2358, 0.8003, 0.8639], ["Ta", 0.2814, 0.1274, 0.7241], ["O", 0.8097, 0.6495, 0.9584], ["Ta", 0.596, 0.8012, 0.8299], ["Si", 0.9976, 0.6467, 0.6718], ["O", 0.2227, 0.772, 0.7404], ["Ta", 0.6792, 0.5784, 0.6802], ["O", 0.2188, 0.2523, 0.9095], ["Si", 0.5963, 0.337, 0.7244], ["Si", 0.176, 0.9457, 0.6751], ["O", 0.8876, 0.051, 0.8434], ["Ta", 0.6667, 0.7895, 0.8967], ["O", 0.0379, 0.0675, 0.8011], ["O", 0.8203, 0.413, 0.802], ["O", 0.3499, 0.2959, 0.7007], ["O", 0.0336, 0.8422, 0.8032], ["O", 0.3031, 0.9995, 0.6992], ["O", 0.1633, 0.3718, 0.7994], ["O", 0.8327, 0.553, 0.6813], ["O", 0.7362, 0.3901, 0.7439], ["O", 0.5982, 0.4818, 0.7148], ["O", 0.6039, 0.6126, 0.9098], ["Ta", 0.9013, 0.4922, 0.7655], ["O", 0.8404, 0.287, 0.9053], ["O", 0.3496, 0.22, 0.6409], ["O", 0.4409, 0.9466, 0.9607], ["O", 0.5331, 0.9314, 0.8265], ["O", 0.7545, 0.8425, 0.8077], ["O", 0.7314, 0.0166, 0.8863], ["O", 0.5876, 0.2546, 0.6951], ["O", 0.9847, 0.4898, 0.958], ["O", 0.8254, 0.265, 0.6892], ["O", 0.1398, 0.0701, 0.6849], ["Ta", 0.9528, 0.2355, 0.6688], ["O", 0.3194, 0.6965, 0.6411], ["O", 0.3525, 0.3057, 0.8598], ["O", 0.0378, 0.8008, 0.9093], ["O", 0.1264, 0.3406, 0.6887], ["O", 0.3086, 0.5889, 0.7605], ["O", 0.209, 0.9319, 0.6423], ["O", 0.385, 0.6808, 0.962], ["O", 0.3078, 0.5006, 0.8865], ["O", 0.4957, 0.752, 0.8691], ["O", 0.5963, 0.536, 0.6448], ["Si", 0.7045, 0.2922, 0.823], ["O", 0.2908, 0.0324, 0.9003], ["Ta", 0.6619, 0.206, 0.6625], ["Ta", 0.2062, 0.606, 0.7308], ["Ta", 0.4273, 0.1434, 0.9265], ["O", 0.9211, 0.8958, 0.6391], ["O", 0.5963, 0.1586, 0.8029], ["O", 0.6044, 0.8781, 0.9308], ["O", 0.9569, 0.7685, 0.8542], ["Si", 0.0906, 0.1886, 0.9326], ["O", 0.3501, 0.7776, 0.9136], ["Si", 0.8066, 0.8977, 0.6605], ["O", 0.8091, 0.5255, 0.9112], ["O", 0.085, 0.2111, 0.639], ["O", 0.85, 0.8866, 0.9729]]}, "definitions": "The barrier for holes is the channel's valence edge less the insulator's, and that for electrons is the insulator's conduction edge less the channel's. By our own rule, the glass's valence edge passes over one filled level for every 20 anions, which in oxides usually puts it 0.2 to 0.7 eV under the highest, and with nitrogen can put it further. Its conduction edge passes over up to as many empty levels that are spread over fewer than ten atoms.", "run_times": ["r²SCAN and HSE06 on the channel's crystal (4 atoms): 11 s on 16 vCPUs (Intel Xeon).", "melt, quench and vibrations of the glass with PET-MAD, 6 runs (104 atoms): 1,249 to 1,874 s each on 4 vCPUs (AMD EPYC, Intel Xeon).", "r²SCAN relaxation of the glass in the DFT code, 6 runs (104 atoms): 142 to 403 s each on 16 vCPUs (AMD EPYC, Intel Xeon).", "levels of the glass in the DFT code, once with HSE06 and twice with dielectric-dependent PBE0, 6 runs (104 atoms): 232 to 567 s each on 16 vCPUs (AMD EPYC, Intel Xeon).", "melt and quench of the insulator on the channel with PET-MAD, 10 runs (284 atoms): 684 to 1,584 s each on 16 vCPUs (AMD EPYC, Intel Xeon).", "r²SCAN relaxation of the stack in the DFT code, 10 runs (374 atoms): 424 to 780 s each on 16 vCPUs (AMD EPYC)."]}